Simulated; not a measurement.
{"formula": "In2Te3", "space_group": "R-3m", "property": "core-level shift in X-ray photoemission", "of": {"line": "Te 3d", "reference": "NiTe₂, in space group 164"}, "method": {"name": "r²SCAN without spin–orbit coupling, with a core electron lifted to the Fermi level on one atom in a supercell of 80 atoms, and the valence electrons relaxed (ΔSCF). Our own script subtracts the reference crystal's result", "program": "VASP 6.6.1", "known_error": "In our tests on 43 lines of metals it missed the measured shifts by 0.3 eV on average, and Pd's and Pt's in intermetallics were about 0.6 too high."}, "notes": ["The sites of Te are numbered as the structure lists them, and a value without a site is the mean over its atoms.", "A positive shift is a higher binding energy than the reference's. The initial-state part is from the level's depth in the ground state, and the screening part is positive where the hole is screened less well than in the reference. Satellites, vibrations and surfaces are left out.", "The level's depth is from the crystal's own cell, and the screening part from two runs of the supercell with the same settings, with the hole and without. There the hole's atom is a species of its own, and the others may have softer PAW files.", "The reference was calculated at its measured structure.", "The remaining notes are on the crystal's structure and ground state.", "A real form can lie above another if it is made at high pressure or temperature. DFT can also misrank two forms, as r²SCAN puts rutile above anatase, and hcp Co above bcc."], "caution": "The crystal's structure or ground state is in some doubt; see the notes after the results.", "values": {"binding_energy_from_the_fermi_level_eV": 571.84, "binding_energy_shift_eV": -0.78, "initial_state_part_eV": -1.09, "screening_part_eV": 0.31, "binding_energy_from_the_fermi_level_by_site_eV": {"Te1": 571.93, "Te2": 571.8}, "binding_energy_shift_by_site_eV": {"Te1": -0.69, "Te2": -0.82}, "initial_state_part_by_site_eV": {"Te1": -0.98, "Te2": -1.14}, "screening_part_by_site_eV": {"Te1": 0.29, "Te2": 0.32}, "counted_from": "the Fermi level", "reference_counted_from": "the Fermi level"}, "structure": {"cell": {"a": 4.265, "c": 29.46}, "sites": [["In", "6c", 0, 0, 0.3998], ["Te", "3a", 0, 0, 0], ["Te", "6c", 0, 0, 0.2163]], "relaxed_in": "r²SCAN+rVV10", "starting_structure": "a calculated one from the Materials Project"}, "ground_state": {"method": "r²SCAN+rVV10", "program": "our DFT code", "energy_above_hull_meV_per_atom": 50, "magnetic_order": "none"}, "notes_on_the_results": {"notes": ["The remaining notes are on the crystal's structure and ground state.", "The crystal lies 50 meV per atom above another structure of this formula, one from our own calculations in space group Cc."]}, "run_times": {"this_property": ["VASP, r²SCAN ground state with its core levels, 2 runs: 50 s (5 atoms, 722 k-points) and 87 s (3 atoms, 3,757 k-points) on 16 vCPUs (AMD EPYC).", "VASP, r²SCAN ΔSCF core-level binding energy from a ground state and a core-hole run, 3 runs: from 6.4 min (80 atoms, 3×3×3 k-mesh) to 10 min (54 atoms, 25 k-points) on 16 vCPUs, summing to 23 min.", "Together these used 6.7 vCPU-hours.", "Its runs, timed or not, include those on its reference."]}}